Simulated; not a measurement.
{"film": "amorphous In–Ga–Zn oxide (In:Ga:Zn = 1:1:4)", "defect": "an oxygen vacancy", "series": "Oxygen vacancies in amorphous In–Ga–Zn oxide (In:Ga:Zn = 1:1:4), from site to site", "method": "Plane-wave PAW DFT in our DFT code, at the one k-point (¼, ¼, ¼) and at the film's own fixed lattice. r²SCAN found the structures, with the middle of a smooth cutoff at 330 eV in the searches and then at 540 eV. HSE06, DD-PBE0 and HISS are single points at those structures, at 510 eV. DD-PBE0 has 1/ε∞ = 0.272 of exact exchange, by the film's calculated ε∞, and HISS is a double range-separated hybrid. An even number of electrons was relaxed without spin, and then tested for a lower magnetic state in r²SCAN, but in the hybrids only at saddles with a narrow gap. \"HSE06, relaxed\" is no single point, but has each structure converged again in HSE06. At each charge DFT relaxed starting structures about the site, and for a full shell that stayed there a learned potential proposed more. The lowest form at the site was taken, which needn't be the lowest in the cell. Where hops were searched, it then settled, step by step, into any lower minimum that it reaches with its electrons kept, either over less than 0.2 eV or, if that minimum is no hop away, by a way no higher than its lowest hop. Values are for the settled form unless they say otherwise. A vacancy lies at that O site of the perfect film which is left over when all O are matched to those by the least movement, so it can move while trapped electrons stay on some of the same metals. An ionised one often settles at another site, and its main level then includes that move. Annealing, which wasn't done, would let an ionised one find lower sites and the glass close up further about it, and so raise its levels. A formation energy has the Fermi level at the conduction edge, counts O from ½O₂ and H from ½H₂ at rest, and has Kumagai and Oba's correction for a charge's images. A level (q/q′) is the Fermi level at which those charges tie. Levels are counted from the same method's conduction edge in the perfect cell, with its atoms at rest, so a negative one is in the gap and a positive one in the band. That edge is at Γ, from a 2×2×2 mesh. Electrons that spread over more than a quarter of the atoms are the band's, and give no value. Atoms' shares and charges, lengths and harmonic wavenumbers are r²SCAN's. A free energy adds the ideal gas and three modes for each atom that comes or goes, and no other change in the film's vibrations or edges. To see whether the glass itself had relaxed, each full shell's form was undone, with any missing O put back in the best of up to 25 holes. A form one hop away wasn't, and may include such a gain. It's the end of one of the lowest few hops, and others may end lower. In, Ga and Zn count as bonded to O within 2.65, 2.35 and 2.5 Å, and to H within 2.45, 2.2 and 2.25. A bond to O is broken or made if it passes that by 0.15 Å on both sides. Coordinates are in Å from the O, the vacant site, the H or the middle of two H.", "film's_making": "The film is modelled by 6 cubic, periodic and stoichiometric cells of 156 atoms, with no surface and no hydrogen of their own. A learned potential cooled each from a melt, at 10 K/ps from 1,900 to 700 K, at no pressure. 2 more of this film's cells were dropped for beginning to crystallise. r²SCAN relaxed the cells to zero pressure, though a cube keeps a shear stress of about 1 GPa, and aged them: it put a vacancy (neutral, and +2) or a proton at each O, or a hydride beside each metal atom, relaxed, undid that and relaxed again, and kept any form that was over 0.04 eV lower with no O–O or metal–metal bond. A wider search can still find lower ones. A sputtered or ALD film isn't made so, and its structure may differ.", "known_errors": "At 34 sites r²SCAN's search was repeated with twice the effort and another seed. Of their 60 forms, 49 kept their energy within 0.05 eV. Seven came out lower, by up to 0.4 eV (about 30% of r²SCAN's gap), and four higher, by up to 0.75. Forms in five compositions were relaxed again in cells eight times as large, in r²SCAN at the lower cutoff and with no new search. Some bare vacancies then gave their electrons to the band, and fell by 0.4 to 1.5 eV (30% of r²SCAN's gap or more), so the small cell can hold forms that a film wouldn't. They were all three neutral ones whose filled level lay within 0.3 eV of the conduction edge, three of 13 from there to 0.7, and seven of nine at +1 within 0.6, but none of 13 deeper forms. With electrons kept at the defect, 39 levels moved by 0.05 eV (root mean square; 4% of that gap), and 81 formation energies by 0.06, but 20 others, in which more than five atoms move over 0.5 Å, by 0.18 (15%). At the same structures, 16 r²SCAN levels differed in VASP by 0.04 eV, and 40 formation energies by 0.07 (root mean squares; 3 and 5% of the gap). From each method's conduction edge, 29 levels lay on average 0.57 eV higher in r²SCAN than in the RPA with G₀W₀'s edge, and 0.40 higher in HSE06 (19 and 14% of G₀W₀'s gap). DD-PBE0's and HISS's differed from the RPA's by 2 and 5% of it (root mean squares), though their gaps are 17% wider. Where the ionised vacancy barely stays at its site, how far it settles depends on the search. ", "lab_check": "We found no measured thermodynamic level or formation energy of this defect in an amorphous film, so those and their trends with composition are unchecked. In crystalline ZnO, each method makes the vacancy deep, with no stable +1 charge, as is observed. Its filled level's depth there was 32% (1.0 eV) less than its absorption peak's energy in HSE06, which misses our bar of 0.8 eV, and 9 to 11% less in DD-PBE0 and HISS. With no bar set, 53 neutral vacancies' filled levels in amorphous InGaZnO₄ were compared with the mean optical depths of states in two sorts of transistor, which were put down to vacancies only by comparison with DFT. On average HSE06's were 17 and 31% too shallow, DD-PBE0's 36 and 13% too deep, and HISS's within 15%. HSE06's gap of amorphous InGaZnO₄ is 21% under measured ones, and DD-PBE0's and HISS's are 8 to 9% over.", "cell": {"atoms": "In12 Ga12 Zn48 O84", "side_Å": 12.43, "film's_density_g/cm³": 5.7}, "site": "cell 2, site 146 (InGaZn), an O that was chosen at random, apart from its cell's others, but its defect then led to a lower form of the cell, in which it needn't be a typical one", "that_O_in_the_perfect_film": {"its_metals_(and_how_many_O_each_has)": "Ga at 1.81 Å (4 O), Zn at 2.01 Å (4 O), In at 2.08 Å (6 O)", "Bader_charge_e": -1.3, "electron's_potential_energy_over_the_mean_at_O_eV": 0.52, "atoms_within_3.5_Å_xyz": "O 0.00 0.00 0.00; Ga -0.24 0.81 1.61; Zn 0.27 1.44 -1.37; In 1.59 -1.21 -0.58; O 1.40 0.22 -2.35; O 1.29 0.39 2.49; O -1.70 1.78 -1.42; O -2.09 0.43 1.92; O 1.38 -2.30 1.38; O -0.80 2.58 1.42; O 1.39 2.87 -0.40; O 3.31 0.08 -0.29; In -2.39 -1.64 1.82; O -1.56 -3.03 0.63"}, "cell's_gap_eV": {"r²SCAN": 1.23, "HSE06": 2.36, "DD-PBE0": 3.26, "HISS": 3.25, "HSE06, relaxed": 2.4}, "calculated_static_permittivity_in_the_correction": 12.2, "charges": [{"charge": "+2", "starting_structures": "28, of which 3 went to another place or bonding", "film's_change": {"furthest_move": "Ga by 0.93 Å", "move_over_0.5_Å": "1 Ga and 2 O", "bonds_made": "1 Ga–O"}, "atoms_within_3.5_Å_xyz": "In 1.73 -1.32 -0.72; O 0.93 0.08 -2.11; Zn 0.35 1.83 -1.61; O -2.07 0.39 1.73; Ga -0.50 1.15 2.44; O 1.15 0.36 2.47; O -1.62 1.77 -1.36; O 1.36 -2.24 1.22; O -0.85 2.68 1.49; O 1.42 2.92 -0.34; O 3.30 0.07 -0.36; O -1.50 -2.94 0.56; In -2.40 -1.65 1.84", "formation_energy_eV": {"r²SCAN": 2.84, "HSE06": 3.11, "DD-PBE0": 3.91, "HISS": 4.14, "HSE06, relaxed": 3.14}, "of_which_the_images'_correction_in_r²SCAN_eV": 0.46, "a_lower_form_one_hop_away": {"hop": "the vacancy moves", "barrier_in_r²SCAN_eV": 0.97, "formation_energy_eV": {"r²SCAN": 2.68, "HSE06": 2.89, "DD-PBE0": 3.67, "HISS": 3.73, "HSE06, relaxed": 2.93}}}, {"charge": "+1", "starting_structures": "4, of which 2 gave electrons to the conduction band", "trapped_electrons": {"of_the_highest_filled_level": "Ga with 3 O has 29% (and gains 0.47 e), In with 5 O has 9% (and gains 0.15 e)", "closest_of_those_metals": "Ga–In at 3.51 Å, against 3.50 in the perfect film"}, "film's_change": {"furthest_move": "O by 0.44 Å"}, "trapped_electrons'_Kohn–Sham_level_eV": {"r²SCAN": -0.53, "HSE06": -1.07, "DD-PBE0": -1.88, "HISS": -1.6, "HSE06, relaxed": -1.11}, "formation_energy_eV": {"r²SCAN": 3.83, "HSE06": 3.93, "DD-PBE0": 4.36, "HISS": 4.67, "HSE06, relaxed": 3.96}, "of_which_the_images'_correction_in_r²SCAN_eV": 0.14}, {"charge": "0", "starting_structures": "27, of which 3 gave electrons to the conduction band", "trapped_electrons": {"of_the_highest_filled_level": "Ga with 3 O has 25% (and gains 0.75 e), In with 5 O has 14% (and gains 0.39 e)", "closest_of_those_metals": "Ga–In at 2.82 Å, against 3.50 in the perfect film"}, "film's_change": {"furthest_move": "Zn by 0.47 Å"}, "atoms_within_3.5_Å_xyz": "Ga -0.12 0.65 1.23; In 1.35 -1.05 -0.49; Zn 0.35 1.81 -1.66; O 1.15 0.22 -2.32; O -2.02 0.34 1.78; O -1.64 1.73 -1.42; O 1.27 0.35 2.44; O -0.74 2.47 1.31; O 1.31 -2.32 1.39; O 3.24 0.06 -0.32; O 1.44 2.93 -0.40; O 0.96 -2.69 -1.84; In -2.79 1.99 0.56; O -1.59 -3.03 0.64", "trapped_electrons'_Kohn–Sham_level_eV": {"r²SCAN": -0.72, "HSE06": -1.37, "DD-PBE0": -2.19, "HISS": -1.91, "HSE06, relaxed": -1.43}, "formation_energy_eV": {"r²SCAN": 3.62, "HSE06": 3.43, "DD-PBE0": 3.48, "HISS": 3.86, "HSE06, relaxed": 3.43}}], "level_(+2/0)_from_the_conduction_edge_eV": {"r²SCAN": 0.39, "HSE06": 0.16, "DD-PBE0": -0.21, "HISS": -0.14, "HSE06, relaxed": 0.14}, "that_level_with_the_lower_forms_one_hop_away_eV": {"r²SCAN": 0.47, "HSE06": 0.27, "DD-PBE0": -0.09, "HISS": 0.07, "HSE06, relaxed": 0.25}, "stable_charge_at_the_conduction_edge,_before_any_hop": {"r²SCAN": "+2", "HSE06": "+2", "DD-PBE0": "0", "HISS": "0", "HSE06, relaxed": "+2"}, "those_methods_agree_on_it": false, "levels_with_every_charge_at_the_chosen_site_eV": {"(+2/+1)": {"r²SCAN": 0.98, "HSE06": 0.82, "DD-PBE0": 0.45, "HISS": 0.53, "HSE06, relaxed": 0.81}, "(+1/0)": {"r²SCAN": -0.21, "HSE06": -0.5, "DD-PBE0": -0.88, "HISS": -0.81, "HSE06, relaxed": -0.53}}, "correlation_energy_U_there,_the_second_electron's_level_less_the_first's_eV": {"r²SCAN": -1.19, "HSE06": -1.32, "DD-PBE0": -1.33, "HISS": -1.35, "HSE06, relaxed": -1.34}, "notes": ["Adding this defect and undoing it lowered the cell by 0.25 eV in r²SCAN, so the search began again from the lower cell, in which the chosen O may have moved, and all values are counted from that.", "At charge +1, in r²SCAN, the highest filled level lies over the conduction edge or within 0.6 eV of it, so in a larger cell the band may take its electrons.", "In HISS, the other charge is the stable one after that hop."], "note_on_the_runs": "A run of rough relaxations has up to four, with the time of all and the steps of the longest.", "run_times": ["rough r²SCAN relaxations of a search, in our DFT code, 52 runs (155 to 156 atoms): 28 to 858 s each on 8 vCPUs (AMD EPYC, Intel Xeon).", "relaxations with a learned potential, and not DFT, 4 runs (155 atoms): 3 to 6 s each on one shared H100.", "r²SCAN relaxation and single point, in our DFT code, 5 runs (155 to 156 atoms): 163 to 360 s each on 8 vCPUs (AMD EPYC).", "single points in HSE06, DD-PBE0, HISS, with the search for lower states, in our DFT code, 4 runs (155 to 156 atoms): 34 to 92 s each on one H200.", "HSE06 relaxation and single point, in our DFT code, 4 runs (155 to 156 atoms): 19 to 46 s each on one H200.", "rough r²SCAN relaxations of a search, in our DFT code (155 atoms): 167 s on 4 vCPUs (AMD EPYC).", "the molecule O₂ in each method, in our DFT code (2 atoms): 50 s on one H200.", "r²SCAN force constants by finite differences, in our DFT code (156 atoms): 277 s on 8 vCPUs (AMD EPYC).", "single points in r²SCAN, HSE06, DD-PBE0, HISS, with the search for lower states, in our DFT code (156 atoms): 98 s on one H200.", "single points in HSE06, with the search for lower states, in our DFT code (156 atoms): 31 s on one H200."]}